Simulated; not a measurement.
{"formula": "C12H8AgN2O4", "space_group": "P2_1/c", "property": "effective masses", "method": {"name": "r²SCAN+rVV10 without spin–orbit coupling or phonons, as the bare bands' conductivity masses, averaged over each edge's carriers at 300 K", "program": "The DFT code and BoltzTraP2 26.3.1", "known_error": "We have no test on magnets or on bands as narrow as its electrons' and holes', whose masses depend strongly on the functional, and whose real carriers often hop as small polarons."}, "notes": ["The layers lie in the bc plane.", "A carrier's mass is the harmonic mean over directions.", "The distance to the next band is the least at one k-point, among the states within 0.1 eV of the edge.", "The moments are held in their order, which a real crystal may have lost at 300 K. Another order, even of nearly the same energy, can halve or double a heavy mass.", "Values are capped at 50 mₑ. A heavier mass is only rough, and the interpolation's noise can make it far too light.", "Coordinates of k are in the reciprocal axes of the conventional cell.", "The remaining notes are on the crystal's structure and ground state.", "Without a U, the gap in r²SCAN+rVV10 of a compound with moments on an open d shell can be several times too narrow.", "r²SCAN+rVV10 can choose the wrong magnetic order, or give one to a crystal that really has none."], "caution": "Some of these results are doubtful; see the notes after them.", "values": {"electron_mass_mₑ": 31, "electron_masses_by_direction_mₑ": {"along c": 15, "along b": 42, "normal to the bc plane": "over 50"}, "electron_mass_within_layers_mₑ": 22, "electron_density_of_states_mass_mₑ": 17, "effective_density_of_conduction_states_at_300_K_per_cm3": 1.7e+21, "conduction_bottom_at": "near k = (0.24, 0.37, −0.52)", "distance_to_the_next_conduction_band_of_its_spin_eV": 1.39, "hole_mass_mₑ": 19, "hole_masses_by_direction_mₑ": {"along c": 9.2, "along b": 22, "normal to the bc plane": "over 50"}, "hole_mass_within_layers_mₑ": 13, "hole_density_of_states_mass_mₑ": 14, "effective_density_of_valence_states_at_300_K_per_cm3": 1.4e+21, "valence_top_at": "zone-boundary point k = (0, 0.5, 0)", "distance_to_the_next_valence_band_of_its_spin_eV": 0.84}, "structure": {"cell": {"a": 4.938, "b": 7.664, "c": 14.468, "beta": 102.93}, "sites": [["Ag", "2a", 0, 0, 0], ["C", "4e", 0.1532, 0.1863, 0.8294], ["C", "4e", 0.1776, 0.1906, 0.1731], ["C", "4e", 0.2949, 0.2092, 0.2777], ["C", "4e", 0.3806, 0.6447, 0.0772], ["C", "4e", 0.4672, 0.2481, 0.9695], ["C", "4e", 0.4678, 0.6221, 0.1743], ["O", "4e", 0.0077, 0.7094, 0.8676], ["O", "4e", 0.2792, 0.0632, 0.134], ["N", "4e", 0.2372, 0.1657, 0.9231], ["H", "4e", 0.0356, 0.6205, 0.7057], ["H", "4e", 0.1965, 0.5811, 0.0366], ["H", "4e", 0.3539, 0.5389, 0.2127], ["H", "4e", 0.4707, 0.7274, 0.4547]], "relaxed_in": "r²SCAN+rVV10", "starting_structure": "a measured one from the Crystallography Open Database"}, "ground_state": {"method": "r²SCAN+rVV10", "program": "dft", "energy_above_hull_meV_per_atom": 279, "magnetic_order": "antiferromagnetic"}, "notes_on_the_results": {"notes": ["Electrons, whose edge lies at a point near k = (0.24, 0.37, −0.52): 14.7 mₑ along c, 41.7 along b and 200 normal to the bc plane, with a harmonic mean of 30.9. Within the layers the mass runs from 14.7 mₑ along c to 41.7 along b, with a harmonic mean of 21.7. Their density-of-states mass, with all bands and valleys, is 16.6 mₑ. At the edge's own wavevector, the next band of its spin lies 1.70 eV higher. Among the states within 0.1 eV of the edge, that vertical distance falls to about 1.39 eV.", "Holes, whose edge lies at the zone-boundary point k = (0, 0.5, 0): 9.20 mₑ along c, 22.1 along b and 220 normal to the bc plane, with a harmonic mean of 18.9. Within the layers the mass runs from 9.20 mₑ along c to 22.1 along b, with a harmonic mean of 13.0. Their density-of-states mass, with all bands and valleys, is 14.5 mₑ. At the edge's own wavevector, the next band of its spin lies 0.93 eV lower. Among the states within 0.1 eV of the edge, that vertical distance falls to about 0.84 eV.", "The gap of these bands, 0.96 eV, is well under HSE06's, 2.29, so their edges may be other states than the real ones, or have other shapes.", "The remaining notes are on the crystal's structure and ground state.", "Its volume ends 5% smaller than in the measured structure from which it began. The calculation leaves out thermal and zero-point expansion."]}, "run_times": {"this_property": ["r²SCAN+rVV10 single point with band energies, 5 runs (54 atoms, 72 k-points, spin-polarised): from 42 s (bands at 1 k-point) to 3.5 min (bands at 320 k-points) on 16 vCPUs (AMD EPYC), summing to 10 min.", "BoltzTraP2, band interpolation and Boltzmann transport (54 atoms, 4 bands, 320 irreducible k-points): 3 s on 4 vCPUs (AMD EPYC).", "Together these used 2.8 vCPU-hours."]}}